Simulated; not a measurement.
{"step": "C2* → 2 C*", "face": "HfN(100)", "about": "Part of a network of reactions for the thermal atomic layer deposition of HfN on itself. The slab was cut from the crystal at rev-vdW-DF2's lattice (a = 4.529 Å), and is 6.9 Å thick, with its lowest 50% of atoms held and Hf and N outermost. In rev-vdW-DF2 it had the lowest surface energy of 6 endings with the film's own formula, of 6 low-index faces that aren't polar, each in its smallest cell. In rev-vdW-DF2's tests of this slab with Cl, CO and an adatom, a finer k-mesh than the energies' moved an energy of adsorption by up to 0.02 eV (1.1%), a wider cell (where the site was the same) by 0.01 eV (0.6%), and more held layers by 0.07 eV (3.0%), where the percentages are of those energies' mean size. Its low work function can bring the program's warning of density in the vacuum, but 7.5 Å more vacuum moved the energies of NH₃, NH₂ and Br by at most 0.001 eV (0.1% of their binding). Vibrations are taken on a rigid slab, so by the reduced mass the stretch of a bond to one of its N, other than H's, can be a quarter or more too low.", "method": "Plane-wave PAW DFT in our DFT code. rev-vdW-DF2 made the structures and vibrations, from starts that learned potentials proposed, and r²SCAN+rVV10, optB88-vdW and RPBE are single points on those structures. optB88-vdW is close kin to rev-vdW-DF2, so their agreement shows little, and RPBE has no dispersion, so it binds large fragments too weakly. A star marks what is adsorbed. Each fragment is alone in its cell on a clean face, where a film that grows is crowded and rough. Energies are electronic, with no zero-point energy unless they say so. The slab is Hf40N40, with its lowest 40 atoms held, in a cell of 1.03 nm² by 22.5 Å, with a dipole correction. Its k-mesh is 2×2 shifted for structures and 3×3 for energies, which are extrapolated from a Gaussian smearing of 0.2 eV. Each energy had a search for lower electronic states. rev-vdW-DF2's also tested for a magnet, and the other methods have spin only where it found one. Wavenumbers are with the slab held still, so by the reduced mass the stretch of a bond to one of its atoms is too low, by up to about half where that atom is much the lighter. Reactants and products are each at their lowest found, and apart, from runs that aren't among those timed here. Atoms count as bonded within 1.22 times the sum of their covalent radii plus 0.1 Å, and hollows of different stacking aren't told apart.", "search": "The learned potential PET-MAD began 18 scans and 40 guesses with the bonds half made, and refined the lowest, which it also tried at 24 other places. Another learned potential climbed from 32 copies of the lowest tops. DFT tried 1 of the lowest paths, and a lower one may exist. Moves between sites and conformers are taken to be faster than the step. One calculator jumped between all these structures, which is the likely cause of any warning on its trajectory's energy.", "known_errors": ["Against 15 barriers of small molecules on Ru, Rh, Ir and NiAl, derived from measurements (three are those of functionals that match molecular beams, one of them RPBE), the mean absolute error was 0.41 eV (46% of the mean size) in rev-vdW-DF2, 0.50 (55%) in r²SCAN+rVV10, 0.35 (39%) in optB88-vdW and 0.16 (18%) in RPBE. On average rev-vdW-DF2 put the 7 from the gas 0.56 eV (77%) too low, the 5 splittings on the surface 0.29 eV (31%) too low and the 3 recombinations 0.28 eV (22%) too high. In rev-vdW-DF2, 29 differences between them of over 0.2 eV (0.87 on average) were 58% off, and 86% had the right sign. So rev-vdW-DF2 missed our pass mark (0.2 eV and 25%, with differences under 50% off and 85% right in sign). RPBE met it. Trends between faces are barely tested. No measured case had a halogen, a precursor or a large ligand, or was on Mo or a silicide.", "No measured case had B, Si, P, a bare cluster or a C–C scission, and the error in an energy of formation grows with each atom.", "A random 162 steps were searched again on PET-MAD alone, about three times as hard and from another seed. In rev-vdW-DF2 its top was over 0.1 eV lower (about 14% of a typical barrier) in 24, and that much higher in 11. Only 10 of the lower ones were converged saddles that lead to the products, and those were at most 0.5 eV lower.", "As a test of the program alone, VASP made r²SCAN+rVV10 single points on the same structures for 1099 steps of smaller fragments without spin. Its barriers differed from our DFT code's by a mean 0.004 eV (0.6% of their mean size), and by at most 0.03."], "outcome": "The top is a saddle that was converged on DFT's forces, with a negative curvature along its mode. DFT relaxations from its two sides gave the structures before and after it. Those could stop at 0.05 eV/Å, so either may be a shelf and no true minimum.", "top_above_the_reactants_eV": {"rev-vdW-DF2": 2.91, "r²SCAN+rVV10": 2.96, "optB88-vdW": 3.03, "RPBE": 3.17, "range": "0.26 eV, 9% of their mean size (0.12 eV without RPBE)"}, "reaction_energy_eV": {"rev-vdW-DF2": 1.37, "r²SCAN+rVV10": 1.32, "optB88-vdW": 1.54, "RPBE": 1.67, "range": "0.35 eV, 24% of their mean size (0.22 eV without RPBE)", "signs": "agree"}, "rates": {"about": "By transition-state theory, at kT/h over the highest in free energy of the top and the two sides, with no tunnelling, diffusion or count of equivalent paths. Where two fragments meet, a constant is per site, and is to be multiplied by both coverages. The adsorbate's atoms vibrate harmonically on a rigid slab, with imaginary modes and those under 50 cm⁻¹ raised to that, which understates the entropy of what is loosely bound.", "°C": [200, 300, 400], "forward": {"rev-vdW-DF2_zero_point_change_to_the_top_eV": -0.05, "rev-vdW-DF2_prefactor_over_the_top_at_300_°C_per_s": "2.0e+12", "log10_rate_constant_per_s": {"rev-vdW-DF2": [-18.2, -12.9, -9.1], "r²SCAN+rVV10": [-18.8, -13.3, -9.5], "optB88-vdW": [-19.5, -14.0, -10.1], "RPBE": [-21.0, -15.2, -11.1], "range": [2.8, 2.3, 2.0], "range_without_RPBE": [1.3, 1.1, 1.0]}}, "backward": {"rev-vdW-DF2_zero_point_change_to_the_top_eV": -0.01, "rev-vdW-DF2_prefactor_over_the_top_at_300_°C_per_s": "4.0e+12", "log10_rate_constant_per_s": {"rev-vdW-DF2": [-3.7, -0.8, 1.2], "r²SCAN+rVV10": [-4.8, -1.7, 0.4], "optB88-vdW": [-3.3, -0.5, 1.5], "RPBE": [-3.3, -0.5, 1.5], "range": [1.5, 1.2, 1.1], "range_without_RPBE": [1.5, 1.2, 1.1]}}}, "in_rev-vdW-DF2": {"apart": {"C2*": "C to 2 Hf; C to 1 Hf", "C*": "C to 4 Hf and 1 N"}, "along_the_path": {"before": {"eV_against_the_top_on_the_structures_mesh": -2.39, "parting_C1–C2_Å": 1.28, "bonded": "C to 2 Hf (×2)"}, "top": {"eV_against_the_top_on_the_structures_mesh": 0.0, "parting_C1–C2_Å": 2.41, "bonded": "C to 2 Hf; C to 4 Hf and 1 N"}, "after": {"eV_against_the_top_on_the_structures_mesh": -1.31, "parting_C1–C2_Å": 3.43, "bonded": "C to 4 Hf and 1 N (×2)"}}, "at_the_top": {"bonds_to_the_slab_Å": {"C1–Hf(s)": [2.14, 2.14], "C2–N(s)": [1.41], "C2–Hf(s)": [2.37, 2.37, 2.59, 2.6]}, "bader_charge_e": -1.49, "bader_charges_e": {"C1": -0.94, "C2": -0.55}, "work_function_eV": {"clean": 2.87, "with_it": 3.64}, "d_band_centre_of_the_bonded_atoms_when_clean_eV": 1.44, "largest_move_of_a_slab_atom_Å": 0.33, "wavenumbers_cm-1": "319i 344 366 547 559 759", "structure_Å": "C1 0.00 0.00 1.49; C2 0.75 -2.25 1.06; Hf(s) -1.31 -0.99 0.11; Hf(s) 1.64 -0.02 0.11; Hf(s) -0.34 -4.04 -0.04; Hf(s) 2.70 -3.04 -0.04; N(s) 0.68 -2.03 -0.33"}}, "run_times": ["a search for a fragment's poses with the learned potential PET-MAD (82 atoms): 122 s on 16 vCPUs (AMD EPYC).", "a search for a step's saddles with the learned potential PET-MAD (82 atoms): 317 s on 16 vCPUs (Intel Xeon).", "rev-vdW-DF2 search for a saddle and its ends in our DFT code, with the learned potential PET-MAD choosing the steps (82 atoms): 512 s on 16 vCPUs (AMD EPYC).", "rev-vdW-DF2 relaxation of a slab in our DFT code (80 atoms): 41 s on 16 vCPUs (AMD EPYC).", "rev-vdW-DF2 single point on a slab in our DFT code, with a search for lower electronic states, 3 runs (80 to 82 atoms): 29 to 3,071 s each on 16 vCPUs (AMD EPYC, Intel Xeon).", "r²SCAN+rVV10 single point on a slab in our DFT code, with a search for lower electronic states, 2 runs (80 to 82 atoms): 339 to 399 s each on 16 vCPUs (Intel Xeon).", "optB88-vdW single point on a slab in our DFT code, with a search for lower electronic states, 2 runs (80 to 82 atoms): 154 to 164 s each on 16 vCPUs (Intel Xeon).", "RPBE single point on a slab in our DFT code, with a search for lower electronic states, 2 runs (80 to 82 atoms): 51 to 83 s each on 16 vCPUs (AMD EPYC).", "searches for saddles and their ends with a learned potential, and not DFT (82 atoms): 22 s on one shared H100.", "rev-vdW-DF2 force constants of an adsorbate by finite differences in our DFT code (82 atoms): 370 s on 16 vCPUs (Intel Xeon)."]}